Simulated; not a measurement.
{"formula": "Sr2HfVO6", "space_group": "C2/m", "property": "band gap", "method": {"name": "HSE06, without phonons or spin–orbit coupling, but for the values that name the coupling", "program": "dft", "known_error": "In our tests on seven magnetic oxides of Ti or V, HSE06's gap was 0.9 to 2.2 eV wider than the measured one."}, "notes": ["Whether the gap is direct is judged in the zone of the magnetic cell, which is twice as large as the crystal's primitive cell and folds its bands.", "HSE06 can hold up moments and open a false gap in a compound that is really a metal, as many with one d electron or a mixed valence are.", "That is with the moments along c, and is only an estimate, since a magnet's band edges may be other states in the two methods.", "The remaining notes are on the crystal's structure and ground state.", "r²SCAN+U can choose the wrong magnetic order, or give one to a crystal that really has none.", "A U can give moments to a compound with one d electron that really has none, as it does the metal SrVO₃, and VO₂, whose ions really pair.", "With a U, an order of the d orbitals can distort a crystal far more than it really does."], "structure": {"cell": {"a": 7.81, "b": 8.077, "c": 5.577, "beta": 134.39}, "sites": [["Sr", "4g", 0, 0.2492, 0], ["Hf", "2c", 0, 0, 0.5], ["V", "2d", 0, 0.5, 0.5], ["O", "4h", 0, 0.2549, 0.5], ["O", "4i", 0.2183, 0, 0.0108], ["O", "4i", 0.3004, 0, 0.5739]], "relaxed_in": "r²SCAN+U (U = 1 eV on V)", "starting_structure": "a calculated one from the Materials Project"}, "values": {"band_gap_eV": 2.41, "gap_type": "direct", "least_direct_gap_eV": 2.41, "band_gap_with_spin_orbit_eV": 2.41, "sizes_of_the_largest_moments_within_atomic_spheres_μB": {"V": 0.78}}, "ground_state": {"method": "r²SCAN+U", "program": "dft", "energy_above_hull_meV_per_atom": 22, "band_gap_eV": 0.91, "band_gap_with_spin_orbit_eV": 0.91, "magnetic_order": "antiferromagnetic"}, "notes_on_the_results": {"notes": ["Spin–orbit coupling doesn't change the gap in r²SCAN+U on this structure, and so is taken not to change HSE06's.", "The remaining notes are on the crystal's structure and ground state.", "The crystal's relaxation began in space group Fm-3m with 10 atoms in the primitive cell, and didn't keep that symmetry."]}, "run_times": {"this_property": ["HSE06 single point with band energies (20 atoms, 32 k-points, bands at 3 k-points, spin-polarised): 67 s on 16 vCPUs (AMD EPYC)."]}}